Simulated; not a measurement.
{"formula": "BaZrN2", "space_group": "P4/nmm", "property": "point defect", "of": {"defect": "Nb on Zr's site"}, "method": {"name": "HSE06 supercell at one k-point, with the atoms held where r²SCAN left them after a search in PBEsol, and corrected for its size", "program": "VASP 6.6.1, with our DFT code for the band gap and the permittivities, and pydefect 0.10.1 for the correction", "known_error": "Twenty donors' levels were 0.13 eV from measured ones on average, but the eight deeper than 0.1 eV were 0.3 off and the worst 1.2."}, "notes": ["Charges from +1 to −1 were calculated, in a supercell of 64 atoms whose images lie 11.8 Å apart. There, at one mean-value k-point, away from Γ, VASP relaxed eight defect structures with PBEsol, and then, with r²SCAN, the best at each charge that the defect held. A relaxation stops, often at its first step in the second functional, once it is predicted to gain under 4 meV more in the first or 8 meV in the second, and that gain is counted. One that runs out of steps may have up to 50 meV left. The size correction (after Kumagai and Oba) uses a static permittivity of 22 to 34 by axis.", "Only the nearest neighbours are listed, so longer bonds may be left out.", "A shallow level's depth isn't the hybrid's own, since the model takes its mass and permittivity from the study in r²SCAN.", "The remaining notes are on the crystal's structure and ground state.", "The gap in r²SCAN is typically 20 to 30% too narrow, by our tests."], "caution": "Some of these results are doubtful; see the notes after them.", "structure": {"origin_choice": 2, "cell": {"a": 4.17, "c": 8.404}, "sites": [["Ba", "2c", 0.25, 0.25, 0.3481], ["Zr", "2c", 0.25, 0.25, 0.9124], ["N", "2a", 0.75, 0.25, 0], ["N", "2c", 0.25, 0.25, 0.6755]], "relaxed_in": "r²SCAN", "starting_structure": "a calculated one from the Materials Project"}, "values": {"host_band_gap_eV": 2.07, "stable_charges": [1, 0], "transition_levels": [{"charges": "+1/0", "above_valence_band_eV": 2.07, "below_conduction_band_eV": 0.0, "kind": "shallow donor"}]}, "ground_state": {"method": "r²SCAN", "program": "our DFT code", "energy_above_hull_meV_per_atom": 0, "magnetic_order": "none"}, "notes_on_the_results": {"notes": ["VASP then ran HSE06 on two of the defect's structures and on the perfect cell, with the atoms held. Those are the states that were stable in r²SCAN or might become so, and the hybrid hasn't tested any other charge. The valence-band top is the perfect cell's highest level, moved by r²SCAN's step from its k-point to the true top, and the gap of 2.1 eV is HSE06's by our DFT code.", "As the Fermi level rises through the gap, the defect's charge goes from +1 to 0. (+1/0) is shallow: no deeper state of its electron was found, and a hydrogen-like model with a calculated band mass of 0.33 free-electron masses binds it by under 0.01 eV. No negative state was found to be stable in the gap.", "Counting from the valence-band top, the study from r²SCAN's energies, in the same gap, has (+1/0) shallow, under 0.01 eV from the conduction-band bottom by a hydrogen-like model.", "At a charge of +1, it has 5 N at 1.86 to 2.14 Å, where Zr had 5 N at 1.99 to 2.21 Å.", "Where Nb has a partly filled d or f shell, its levels are less sure, since its structures and spins are r²SCAN's, and a hybrid too can misplace such a shell. At a charge of −1 the extra electrons spread widely from each of the search's usual starting structures that settled in PBEsol, whose conduction band lies too low. So four distorted starting structures were relaxed again at a k-point where that band lies 0.87 eV higher. None gave a settled structure with those electrons localised in the gap. A DX centre isn't ruled out.", "The remaining notes are on the crystal's structure and ground state.", "Learned potentials relaxed some other structures of this formula and put them higher, and DFT didn't calculate them, so one may still be lower."]}, "run_times": {"this_property": ["Our DFT code, r²SCAN single point (8 atoms, 64 k-points): 3 s on 4 vCPUs (Intel Xeon 6975P-C).", "Our DFT code, HSE06 single point with band energies (8 atoms, 128 k-points, bands at 1 k-point): 24 s on 16 vCPUs (AMD EPYC).", "Our DFT code, r²SCAN single point with band energies (8 atoms, 128 k-points, bands at 4 k-points): 4 s on 4 vCPUs (Intel Xeon 6975P-C).", "Our DFT code, r²SCAN DFPT Γ-point phonons, permittivity and Born charges with their ground state (8 atoms, 144 k-points, further k-points of its own for the field's response): 68 s on 4 vCPUs (Intel Xeon 6975P-C).", "pydefect, finite-size charge corrections, 8 runs: 2 s each on 4 vCPUs, summing to 16 s.", "Its runs, timed or not, include those on the perfect crystal, and the semilocal search for the defect's structures."]}}